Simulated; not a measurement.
{"step": "SiH3N(CH3)2* → SiH2N(CH3)2* + H*", "covered_by": "I*, 8 in the cell, or 5.9 a nm²", "face": "C54-TiSi₂(111)", "about": "Part of a network of reactions for the thermal atomic layer deposition of TiSi2 on itself. The slab was cut from the crystal at rev-vdW-DF2's lattice (a = 4.805, b = 8.267, c = 8.541 Å), and is 6.9 Å thick, with its lowest 42% of atoms held and Si outermost. In rev-vdW-DF2 it had the lowest surface energy of 26 endings of 9 low-index faces that aren't polar, each in its smallest cell, at chemical potentials midway between those of the film's equilibria with its two neighbouring solids. In rev-vdW-DF2's tests of this slab with Cl, CO and an adatom, a finer k-mesh than the energies' moved an energy of adsorption by up to 0.01 eV (1.1%), a wider cell (where the site was the same) by 0.006 eV (0.5%), and more held layers by 0.04 eV (3.5%), where the percentages are of those energies' mean size. The film is taken to be this form of the crystal, though it may grow in another, or be amorphous.", "method": "Plane-wave PAW DFT in our DFT code. rev-vdW-DF2 made the structures and vibrations, from starts that learned potentials proposed, and r²SCAN+rVV10, optB88-vdW and RPBE are single points on those structures. optB88-vdW is close kin to rev-vdW-DF2, so their agreement shows little. RPBE has no dispersion, so it binds large fragments too weakly, to the slab and to each other. A star marks what is adsorbed. Energies are electronic, with no zero-point energy unless they say so. PET-MAD ran with D3 dispersion. The slab is Ti24Si48, with its lowest 30 atoms held, in a cell of 1.36 nm² by 27.5 Å, with a dipole correction. Its k-mesh is 2×2 shifted for structures and 3×3 for energies, which are extrapolated from a Gaussian smearing of 0.2 eV. Each energy had a search for lower electronic states. rev-vdW-DF2's also tested for a magnet, and the other methods have spin only where it found one. In a bond or a structure the slab's atoms are marked (s) and the layer's (l), and z is from the slab's highest atom under the layer alone. Atoms count as bonded within 1.22 times the sum of their covalent radii plus 0.1 Å, and hollows of different stacking aren't told apart. Wavenumbers are with the slab held still, so by the reduced mass the stretch of a bond to one of its atoms is too low, by up to about half where that atom is much the lighter. The layer is held still too, so the stretch of a heavy atom's bond to one of its light atoms can be several times too low. The layer's copies are spectators, and whatever the equation names is added to them. Every structure has that same count, which stay whole on the slab but are arranged anew, and its energy is taken against the layer alone, as its own search arranged it, which needn't be the lowest way. What is added can squeeze the spectators into the rest of a small cell, which can cost more than on a wide face at this coverage. Only a metal atom that is added, bare or in a complex, may bond to spectators, and not if one of its ligands is their like. Any other bond to one counts as another species, and so as another step. Whether such a layer would form, or last at a process's temperature, isn't tested here. Each reactant and product is at its lowest found, in a cell of its own with the whole layer. But SiH3N(CH3)2* was sought by landing the free molecule, so a lower form may lie behind a barrier. A path may pass through such a form, and the values still count from the given one.", "the_layer_alone_in_rev-vdW-DF2": {"copies_by_their_bonds": {"I to 1 Si and 1 Ti": 6, "I to 1 Si": 2}}, "search": "The learned potential PET-MAD began 18 scans and 40 guesses with the bonds half made, tried tops in 80 further arrangements of the spectators, and refined the lowest. DFT tried 2 of its lowest paths, and a lower one may exist. Moves between sites, of the spectators too, are taken to be faster than the step.", "known_errors": ["Against 15 barriers of small molecules on Ru, Rh, Ir and NiAl, derived from measurements (three are those of functionals that match molecular beams, one of them RPBE), the mean absolute error was 0.41 eV (46% of the mean size) in rev-vdW-DF2, 0.50 (55%) in r²SCAN+rVV10, 0.35 (39%) in optB88-vdW and 0.16 (18%) in RPBE. On average rev-vdW-DF2 put the 7 from the gas 0.56 eV (77%) too low, the 5 splittings on the surface 0.29 eV (31%) too low and the 3 recombinations 0.28 eV (22%) too high. In rev-vdW-DF2, 29 differences between them of over 0.2 eV (0.87 on average) were 58% off, and 86% had the right sign. So rev-vdW-DF2 missed our pass mark (0.2 eV and 25%, with differences under 50% off and 85% right in sign). RPBE met it. Trends between faces are barely tested. No measured case had a halogen, a precursor or a large ligand, or was on Mo or a silicide.", "That check is of clean faces. Among spectators only two values were checked, water's binding among O on Ru and CO's barrier to burning among O on Rh (with 0.44 of a layer, against the measured 0.5), and the mean absolute error was 0.18 eV (20% of the mean size) in rev-vdW-DF2, 0.33 (37%) in r²SCAN+rVV10, 0.18 (21%) in optB88-vdW and 0.27 (30%) in RPBE. These are too few for a pass.", "A lower arrangement may exist. A fragment that is no step's reactant has seldom had such a start.", "Of 161 random states and tops on covered faces, a search twice as long from another seed found one lower by over 0.1 eV for 29 (18%), by 1.12 eV at most, and only a higher one for 25. It found one for 1 of the 2 that had none.", "In 14 random cases with no spin in the narrower cells, VASP's r²SCAN+rVV10 gave the saddles' heights over their two ends within 0.008 eV of this program's on average (1.0% of their mean size), and 0.04 eV at worst."], "outcome": "The top is a saddle that was converged on DFT's forces, with a negative curvature along its mode. DFT relaxations from its two sides gave the structures before and after it. Those could stop at 0.05 eV/Å, so either may be a shelf and no true minimum.", "top_above_the_reactants_eV": {"covered": {"rev-vdW-DF2": 0.73, "r²SCAN+rVV10": 0.77, "optB88-vdW": 1.04, "RPBE": 1.87, "range": "1.14 eV, 103% of their mean size (0.31 eV without RPBE)"}, "clean": {"rev-vdW-DF2": 0.02, "r²SCAN+rVV10": 0.01, "optB88-vdW": 0.03, "RPBE": 0.01}}, "top_above_the_free_molecule_eV": {"covered": {"rev-vdW-DF2": 0.24, "r²SCAN+rVV10": 0.31, "optB88-vdW": 0.43, "RPBE": 2.3, "range": "2.06 eV, 251% of their mean size (0.19 eV without RPBE)", "signs": "agree"}, "clean": {"rev-vdW-DF2": -1.01, "r²SCAN+rVV10": -1.1, "optB88-vdW": -0.92, "RPBE": 0.0}}, "rise_of_the_top_from_the_clean_face_eV": {"rev-vdW-DF2": 1.25, "r²SCAN+rVV10": 1.41, "optB88-vdW": 1.35, "RPBE": 2.3, "range": "1.05 eV, 67% of their mean size (0.16 eV without RPBE)", "signs": "agree"}, "rates": {"about": "By transition-state theory, at kT/h over the highest in free energy of the top and the two sides, with no tunnelling, diffusion or count of equivalent paths. Where two fragments meet, a constant is per site, and is to be multiplied by both coverages. The adsorbate's atoms vibrate harmonically on a rigid slab, with imaginary modes and those under 50 cm⁻¹ raised to that, which understates the entropy of what is loosely bound. They leave out the layer's own vibrations and the entropy of its arrangements. The products apart have no energy here, so no rise to them is counted.", "°C": [200, 300, 400], "forward": {"rev-vdW-DF2_zero_point_change_to_the_top_eV": 0.01, "rev-vdW-DF2_prefactor_over_the_top_at_300_°C_per_s": "6.7e+09", "log10_rate_constant_per_s": {"rev-vdW-DF2": [2.1, 3.4, 4.3], "r²SCAN+rVV10": [1.6, 3.0, 3.9], "optB88-vdW": [-1.3, 0.6, 1.9], "RPBE": [-10.1, -6.7, -4.3], "range": [12.2, 10.1, 8.6], "range_without_RPBE": [3.4, 2.8, 2.4]}}, "from_the_gas": {"about": "Of an ideal gas that is trapped at every collision, and then either leaves or takes this step, on 15 sites a nm². It assumes a free way to where the path begins, which may be a ready hole in the layer, so the real chance may be orders of magnitude lower.", "collisions_per_site_and_s_at_10_Pa": [9300.0, 8500.0, 7800.0], "log10_chance_per_collision_if_the_way_in_is_free": {"rev-vdW-DF2": [-9.7, -9.2, -8.7], "r²SCAN+rVV10": [-10.5, -9.8, -9.3], "optB88-vdW": [-11.7, -10.8, -10.1], "RPBE": [-31.6, -27.2, -24.1], "range": [21.9, 18.0, 15.4], "range_without_RPBE": [2.0, 1.6, 1.4]}}}, "in_rev-vdW-DF2": {"apart": {"SiH3N(CH3)2*": "no bond to the slab", "H*": "H to 1 Si"}, "along_the_path": {"before": {"eV_against_the_top_on_the_structures_mesh": -0.41, "parting_Si10–H13_Å": 1.68, "bonded": "N to 1 Si; Si to 2 Si and 2 Ti; H to 1 Ti (×2)"}, "top": {"eV_against_the_top_on_the_structures_mesh": 0.0, "parting_Si10–H13_Å": 2.0, "bonded": "N to 1 Si; Si to 2 Si and 2 Ti; H to 1 Ti; H to 1 Si and 1 Ti"}, "after": {"eV_against_the_top_on_the_structures_mesh": -0.2, "parting_Si10–H13_Å": 3.0, "bonded": "N to 1 Si; Si to 2 Si and 2 Ti; H to 1 Ti; H to 1 Si and 2 Ti"}}, "at_the_top": {"bonds_to_the_slab_Å": {"N5–Si(s)": [1.97], "Si10–Ti(s)": [2.59, 2.75], "Si10–Si(s)": [2.7, 2.86], "H11–Ti(s)": [1.89], "H13–Si(s)": [1.74], "H13–Ti(s)": [1.82]}, "own_bonds_Å": {"C1–N5": 1.49, "N5–C6": 1.48, "N5–Si10": 1.96, "Si10–H11": 1.57, "Si10–H12": 1.5}, "bader_charge_e": -1.01, "bader_charges_e": {"C1": 0.27, "N5": -1.47, "C6": 0.27, "Si10": 1.57}, "work_function_eV": {"the_layer_alone": 4.99, "with_it": 4.7}, "wavenumbers_cm-1": "50 125 188 199 212 231 243 313 332 352 363 446 499 533 557 876 904 995 1051 1070 1096 1137 1191 1224 1375 1386 1408 1415 1426 1437 1445 1644 2081 2934 2943 3006 3016 3050 3055", "to_the_nearest_spectators_Å": ["H8–I(l) 2.86", "H12–I(l) 2.87", "H9–I(l) 2.88"], "structure_Å": "C1 0.00 0.00 2.53; H2 0.67 0.74 2.08; H3 -0.69 0.52 3.22; H4 0.58 -0.75 3.08; N5 -0.79 -0.69 1.47; C6 -1.69 -1.64 2.17; H7 -2.41 -1.09 2.78; H8 -1.10 -2.30 2.83; H9 -2.23 -2.27 1.46; Si10 -1.83 0.67 0.51; H11 -0.54 1.22 -0.20; H12 -1.97 1.46 1.78; H13 -2.86 -0.96 -0.02; Si(s) 0.21 -1.38 -0.08; Ti(s) -0.78 0.81 -2.03; Ti(s) -3.74 0.16 -1.17; Si(s) -1.84 -1.54 -1.31; Si(s) -3.05 3.01 -0.01; I(l) 0.62 -4.05 1.36; I(l) -3.71 3.66 2.37; I(l) -3.20 -4.79 2.45"}}, "notes": ["SiH3N(CH3)2* is bound differently on the clean face (N to 1 Si; Si to 1 Si and 1 Ti; H to 1 Ti), so the two faces' values are of unlike states.", "In RPBE the reactant lies above the free molecule at this structure, so barriers and rates from that state mean little there."], "doubts": ["The barrier to getting through the layer from the gas has no estimate here, and may be what limits this step.", "Some of these results are doubtful; see the notes after them."], "notes_on_the_results": {"doubts": ["In rev-vdW-DF2 1 of 6 starts of SiH3N(CH3)2* didn't stay as they were. The lowest of those became SiH2N(CH3)2* + H*, 0.65 eV above the given state, which may be short-lived.", "In rev-vdW-DF2 1 of 5 starts of SiH3N(CH3)2* on the clean face didn't stay as they were. The lowest of those became SiH2N(CH3)2* + H*, 0.27 eV above the given state, which may be short-lived.", "H*, with the layer, moves an atom of the slab by about 1.15 Å, so it doesn't simply lie on the face as that was cut.", "On a rigid slab the saddle has no imaginary mode, so its lowest one is left out of the rates.", "The top, with the layer, moves an atom of the slab by about 0.91 Å, so it doesn't simply lie on the face as that was cut."]}, "run_times": ["a search for a fragment's layers with the learned potential PET-MAD (90 atoms): 1,979 s on 16 vCPUs (AMD EPYC).", "anneals by molecular dynamics, and relaxations with a learned potential, and not DFT (80 atoms): 102 s on one shared H100.", "relaxations with a learned potential, and not DFT (80 atoms): 1 s on one shared H100.", "rev-vdW-DF2 relaxation of a slab in our DFT code, 5 runs (80 atoms): 59 to 143 s each on 16 vCPUs (AMD EPYC, Intel Xeon).", "rev-vdW-DF2 single point on a slab in our DFT code, with a search for lower electronic states, 4 runs (80 to 93 atoms): 53 to 380 s each on 16 vCPUs (AMD EPYC, Intel Xeon).", "a search for a fragment's poses with the learned potential PET-MAD (85 atoms): 1,448 s on 16 vCPUs (AMD EPYC).", "a search for a step's saddles with the learned potential PET-MAD, 2 runs (85 to 93 atoms): 669 to 1,473 s each on 16 vCPUs (AMD EPYC, Intel Xeon).", "a search for a fragment's poses among spectators with the learned potential PET-MAD (93 atoms): 2,023 s on 16 vCPUs (Intel Xeon).", "rev-vdW-DF2 search for a saddle and its ends in our DFT code, with the learned potential PET-MAD choosing the steps, 3 runs (93 atoms): 176 to 1,257 s each on 16 vCPUs (AMD EPYC, Intel Xeon).", "r²SCAN+rVV10 single point on a slab in our DFT code, with a search for lower electronic states, 2 runs (80 to 93 atoms): 117 to 195 s each on 16 vCPUs (AMD EPYC).", "optB88-vdW single point on a slab in our DFT code, with a search for lower electronic states, 2 runs (80 to 93 atoms): 125 to 168 s each on 16 vCPUs (AMD EPYC, Intel Xeon).", "RPBE single point on a slab in our DFT code, with a search for lower electronic states, 2 runs (80 to 93 atoms): 44 to 54 s each on 16 vCPUs (AMD EPYC).", "rev-vdW-DF2 force constants of an adsorbate by finite differences in our DFT code, 3 runs (93 atoms): 346 to 711 s each on 16 vCPUs (AMD EPYC, Intel Xeon)."]}